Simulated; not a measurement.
{"formula": "AuIn6Sn2", "space_group": "P-62m", "property": "orbital make-up of the electronic states", "method": {"name": "r²SCAN, with Löwdin's projections of the states", "program": "our DFT code", "known_error": "In our tests on 61 crystals, our DFT code and VASP agreed within 0.05 eV on a centre and 1 point on a share nine times in ten, but another choice of orbitals often changes a share by 10 to 60% of itself, and typically moves a centre by 0.1 eV, or by 0.3 for an early metal's d and 0.7 for a metal's p."}, "notes": ["Our DFT code projects the states on free atoms' orbitals, made orthogonal by Löwdin's method, and our own script averages over energy, so counts and shares are approximate.", "A shell's centre is the mean energy of the middle 80% of its filled states, over all its element's atoms, and its marks are the means around their 10% and 90% points. Its count includes its share of the bonds, so a formally empty shell has one too.", "Energies are from the Fermi level, and states are counted down to −12 eV, or −17 for In 5s, In 5p, Sn 5s and Sn 5p. A shell may have gaps between its marks, so its centre is a mean and needn't be a level. Weight in a distant band can pull a mark far out, and the centre too.", "Densities of states are of both spins, and are converged to about 5%, except beside narrow peaks and in dips. Those at the Fermi level are averaged over about 0.1 eV, so beside a steep edge they take in its tail.", "The rest of the states lies in shells that aren't named, such as most elements' outer s, or in no orbital, as between the atoms. Most metals' empty p shells aren't projected on, so their neighbours' counts and shares take in part of that weight.", "These states are calculated without spin–orbit coupling, which would split Au 5d, In 5p and Sn 5p.", "The remaining notes are on the crystal's structure and ground state.", "r²SCAN puts grey tin, the reference for Sn, about 0.1 eV per atom too far below white tin, the metal (against the real difference in Mehl et al., arXiv:2010.07168). So a metal's formation energy can be about 0.1 eV too high for each Sn atom, as our fit to measured intermetallics also finds, with a wide scatter. That changes its energy above the hull only where elemental Sn is a competing phase."], "structure": {"cell": {"a": 7.855, "c": 4.352}, "sites": [["Au", "1a", 0, 0, 0], ["In", "3f", 0.3847, 0, 0], ["In", "3g", 0.7541, 0, 0.5], ["Sn", "2d", "1/3", "2/3", 0.5]], "relaxed_in": "r²SCAN", "starting_structure": "a calculated one from the Alexandria database"}, "values": {"filled_shells": {"Au 5d": {"electrons_per_atom": 9.6, "centre_eV": -5.27, "lower_mark_eV": -6.0, "upper_mark_eV": -3.9}, "In 5s": {"electrons_per_atom": 1.4, "centre_eV": -4.66, "lower_mark_eV": -8.7, "upper_mark_eV": -1.0}, "In 5p": {"electrons_per_atom": 1.7, "centre_eV": -3.85, "lower_mark_eV": -8.6, "upper_mark_eV": -0.7}, "Sn 5s": {"electrons_per_atom": 1.4, "centre_eV": -7.0, "lower_mark_eV": -9.6, "upper_mark_eV": -2.2}, "Sn 5p": {"electrons_per_atom": 2.5, "centre_eV": -3.11, "lower_mark_eV": -6.9, "upper_mark_eV": -0.6}}, "states_at_the_fermi_level_per_eV_per_atom": 0.4, "mean_states_per_eV_per_atom_in_ranges_from_the_fermi_level": {"−1.5 to 0 eV": 0.41, "−0.3 to 0 eV": 0.4, "0 to 0.3 eV": 0.42, "0 to 1.5 eV": 0.43}, "shares_at_the_fermi_level_percent": {"In 5p": 44, "In 5s": 23, "Sn 5p": 22, "Sn 5s": 4, "Au 5d": 2, "the rest": 4}, "states_at_the_fermi_level_per_eV_per_atom_of_its_element": {"Au 5d": 0.08, "In 5s": 0.14, "In 5p": 0.26, "Sn 5s": 0.077, "Sn 5p": 0.4}}, "ground_state": {"method": "r²SCAN", "program": "our DFT code", "energy_above_hull_meV_per_atom": 69, "magnetic_order": "none"}, "notes_on_the_results": {"notes": ["Within 1.5 eV of the Fermi level the density of states, per eV and atom and averaged over about 0.1 eV, is highest (0.52) at the upper end of that range. Within 1.5 eV of the Fermi level it is lowest (0.33) at −0.70 eV."]}, "run_times": {"this_property": ["Our DFT code, r²SCAN single point with density of states (9 atoms, 200 k-points, 1,500-point k-mesh for the density of states): 28 s on 16 vCPUs (AMD EPYC)."]}}